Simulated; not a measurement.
{"formula": "Ga4SnS7", "space_group": "Pc", "property": "an insulator's quasiparticle gap, as photoemission measures it", "method": {"name": "G₀W₀, starting from the crystal as relaxed in r²SCAN", "program": "dft", "settings": {"start": "PBE"}, "as_run": ["G₀W₀ from PBE, by the DFT code, on the structure that r²SCAN relaxed in the DFT code, with the screening's full dependence on frequency and without spin–orbit coupling or phonons."], "by_quantity": ["band gap, least direct gap: G₀W₀ from PBE"], "in_general": "One step of many-body perturbation theory corrects a starting functional's band edges for screened exchange and correlation. Excitons, phonons and spin–orbit coupling, which usually lower absorption edges, are left out. Started from r²SCAN it averaged 0.1 eV above 24 simple solids' measured gaps, and started from HSE06 0.3, scattering by 0.2. From r²SCAN, shallow filled d levels left gaps too narrow, by 1.4 eV in CuCl and 0.5 in ZnO, probably partly because our basis is incomplete. The DFT code calculates the quasiparticle levels. Our own scripts extrapolate them in plane waves and k-points, interpolate the corrections onto the crystal's denser bands, and for heavy atoms may estimate spin–orbit coupling from its effect in r²SCAN.", "caveats": ["One step of GW depends on its start. From PBE it usually leaves gaps too narrow, most with shallow filled d levels, or where it more than doubles PBE's gap."]}, "notes": ["G₀W₀ from PBE, by the DFT code, on the structure that r²SCAN relaxed in the DFT code, with the screening's full dependence on frequency and without spin–orbit coupling or phonons."], "structure": {"cell": {"a": 7.31, "b": 6.42, "c": 12.515, "beta": 106.36}, "sites": [["Ga", "2a", 0, 0.0605, 0], ["Ga", "2a", 0.2491, 0.4251, 0.508], ["Ga", "2a", 0.3703, 0.2469, 0.2424], ["Ga", "2a", 0.5044, 0.0726, 0.0022], ["Sn", "2a", 0.8489, 0.3677, 0.1984], ["S", "2a", 0.0916, 0.0642, 0.1915], ["S", "2a", 0.2163, 0.2435, 0.9294], ["S", "2a", 0.3629, 0.4198, 0.6924], ["S", "2a", 0.4771, 0.2628, 0.4367], ["S", "2a", 0.6029, 0.0608, 0.1935], ["S", "2a", 0.7325, 0.2586, 0.9565], ["S", "2a", 0.9626, 0.2702, 0.4358]], "relaxed_in": "r²SCAN", "starting_structure": "a measured one from the Crystallography Open Database"}, "values": {"band_gap_by_G₀W₀_from_PBE_in_eV": 3.5, "least_direct_gap_by_G₀W₀_from_PBE_in_eV": 3.7, "excess_of_the_least_direct_gap_over_the_band_gap_by_G₀W₀_from_PBE_in_eV": 0.2}, "notes_on_the_results": {"notes": ["Band gap by G₀W₀: 3.50 eV, indirect, from the zone-boundary point k = (0.5, 0, 0) to Γ. The least direct gap is 3.70 eV, at Γ. Here k is in the reciprocal axes of the conventional cell.", "In PBE, G₀W₀'s two edge states lie 2.28 eV apart. With bare exact exchange in place of PBE's exchange and correlation they would lie 8.9 eV apart, so screening takes back 5.4 eV. The quasiparticles' weights Z are 0.76 at the top and 0.79 at the bottom.", "Convergence: 12 k-points, with the screening and the empty bands cut off at 100 eV, give an unconverged 3.50 eV. Extrapolating the mesh, from 4 and 12 points, changes that by +0.01 eV. Extrapolating the basis, by runs with harder PAW files and cutoffs of up to 260 eV on a coarser mesh, and by a remainder that is fitted to higher cutoffs in small cells, changes it by −0.01 eV. The numerical error is about ±0.06 eV, mostly from the basis.", "Spin–orbit coupling changes r²SCAN's gap by under 0.02 eV."], "on_the_method": {"caveats": ["The numerical error is about ±0.06 eV, mostly from the basis."], "uncertainty_of_the_calculation": {"band gap": "0.06 eV"}}}, "run_times": {"this_calculation": ["G₀W₀@PBE quasiparticle energies with their ground state, 3 runs (24 atoms): from 2.8 min (2 k-points, 1,525 bands, 105 eV screening cutoff) to 8.0 min (2 k-points, 2,860 bands, 165 eV screening cutoff) on 16 vCPUs (AMD EPYC), summing to 14 min.", "G₀W₀@PBE quasiparticle energies with their ground state, 2 runs (24 atoms): 6.2 min (12 k-points, 1,388 bands, 100 eV screening cutoff) and 16 min (2 k-points, 5,512 bands, 260 eV screening cutoff) on 60 vCPUs (AMD EPYC).", "G₀W₀@PBE quasiparticle energies with their ground state (24 atoms, 2 k-points, 1,388 bands, 100 eV screening cutoff): 5.2 min on 4 vCPUs (AMD EPYC).", "r²SCAN single point with band energies (24 atoms, 24 k-points, bands at 4 k-points): 16 s on 4 vCPUs (AMD EPYC).", "r²SCAN+SOC single point with band energies (24 atoms, 24 k-points, with a search for the band edges over many further k-points): 36 s on 16 vCPUs (AMD EPYC).", "Together these used 26 vCPU-hours."]}}